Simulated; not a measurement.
{"property": "XPS core-level shifts at a defect", "host": "hexagonal La₂O₃", "formula": "La2O3", "space_group": "P-3m1", "defect": "Bi on a site of La", "symbol": "Bi_La(0)", "charge": 0, "series": ["Core-level shifts of the host's atoms around a guest on a site of La in hexagonal La₂O₃"], "method": "Every value is calculated by DFT, and not measured, in the plane-wave PAW program VASP 6.6.1. The cell has 120 sites, on a lattice from r²SCAN in our DFT code, with one mean-value k-point, a cutoff of 410 eV and the PAW files Bi_d, La and O. The start is the lowest state of this charge in an earlier search of many sites, shapes and spins, in r²SCAN and HSE06. Its relaxation is in the meta-GGA r²SCAN, as a closed shell. That state's bonds, charges and core levels are used to choose at most three atoms, within 5.5 Å of the defect. On that structure, r²SCAN, the screened hybrid HSE06 and the GGA PBEsol give each one's binding energy as the difference of two total energies (ΔSCF), without and with a whole core hole. Its electron leaves the cell, the valence electrons relax, and the atoms and the other core electrons are held. The hole has no spin, and there is no spin–orbit coupling. Such an energy holds a constant of the PAW file, so only its shift is given, from a reference in the same supercell. Our own code aligns each cell with the perfect one by its far atoms' core levels, and takes out the potential of a charged defect's images, as Kumagai and Oba's point charges (Phys. Rev. B 89, 195205) in the crystal's calculated static permittivity. Bader charges are from critic2, with the smooth valence density summed in the whole density's basins, so they can differ from all-electron ones. The warm-ups start from neutral atoms' density, which in a charged cell draws a harmless warning from VASP's mixer (BRMIX).", "definitions": "A positive shift is to a higher binding energy. It's that between two peaks of one sample, with one Fermi level, in the limit of few defects. A defect that moves the Fermi level also moves all the peaks together, which isn't counted. A charged defect's own potential is counted, with no screening by free carriers or by a nearby defect of the other sign. The initial-state part is from the Kohn–Sham core level in the ground state, and the screening part is the rest, which is negative where the electrons screen the hole better than at the reference. The final state is the one that an SCF with a closed shell reached, and there are no satellites, widths or intensities. Few atoms lie beside a dilute defect, so a shift doesn't show that its peak could be seen. A small v is a vacancy.", "lab_check": "This method missed its lab check, whose mark was a mean miss of 25%. On 36 shifts of a host's atom with one or two known bonds changed, r²SCAN's mean miss was 0.63 eV, or 56% of the measured shifts' mean size (59% in HSE06 and 52% in PBEsol). Of the 34 that were measured at 0.3 eV or more, it gave 33 the right sign and 1 almost no shift, but it gave the smaller shift of Si–H in silicon the wrong sign. All are lines of O, C, Si, Ge or As, so no metal's line was checked, and none was measured at a lone defect in a bulk crystal. They are of the same bond at a surface, at an interface or in a film, where its strain, screening and charge differ. Our shift was too large in 13 of the 14 where our defect was charged (mostly O–H), and too small in 15 of the 22 where it was neutral. On 6 shifts between two forms of a guest, mostly in heavily doped or implanted samples, r²SCAN's mean miss was 2.55 eV (89%), with every sign right. Most of that miss is from two shifts in SiO₂ between forms of opposite charge, which it made about 2.5 times too large.", "known_error": "In our tests in r²SCAN, a cell about twice as large moved 35 shifts at 16 charged defects by a mean 0.02 eV (1.5% of their mean size) and at most 0.08, and 12 shifts at 6 neutral ones by a mean 0.04 eV (6%) and at most 0.15, at a deep defect in silicon. A cutoff of 600 eV with harder PAW files for the light elements moved 20 shifts by a mean 0.01 eV (0.7%). Like atoms' core levels in the perfect cells differ by up to 0.04 eV, and mostly by under 0.01, so a shift of under 0.1 eV means little. Searching 47 defects again, with three times the random moves, found a state that was over 0.1 eV lower at 5 of their 154 stable charges (3%), all in oxides.", "notes": ["Bi's own line isn't given, as this defect is the reference for Bi's other forms in this crystal."], "lines": [{"line": "O 1s", "atom": "O2", "which": "the O whose bonds the defect changes most, or one of several such, which is on or near a site of its own, 2.2 Å from the nearest part of the defect", "neighbours_in_r²SCAN": "1 Bi at 2.20 Å and 3 La at 2.41 Å", "Bader_charge_in_r²SCAN_e": -1.33, "against": "the line of O on the same kind of site in the perfect crystal", "shift_eV": {"r²SCAN": 0.35, "HSE06": 0.38, "PBEsol": 0.29}, "shift_from_the_mean_line_of_all_its_sites_eV": {"r²SCAN": 0.48, "HSE06": 0.51, "PBEsol": 0.42}, "agreement_between_methods": "The three methods agree on the sign. They span 0.09 eV, or 26% of their mean size.", "parts_in_r²SCAN_eV": {"initial_state": 0.4, "screening": -0.05}, "alignment_and_images_included_in_r²SCAN_eV": -0.02, "reference_sites_in_r²SCAN": [{"share": 0.33, "neighbours": "6 La at 2.73 Å", "Bader_charge_e": -1.44, "shift_from_the_mean_eV": -0.26}, {"is_this_atom's": true, "share": 0.67, "neighbours": "4 La at 2.37 to 2.45 Å", "Bader_charge_e": -1.36, "shift_from_the_mean_eV": 0.13}]}], "structure_in_r²SCAN": {"shape": "One Bi lies on a 7-fold site of La, with 4 O at 2.20 to 2.26 Å.", "largest_force_eV_per_Å": 0.03, "triplet_above_the_closed_shell_at_this_structure_and_k_point_eV": 4.07, "nearest_and_most_shifted_atoms": {"columns": "atom, x, y and z (Å from the defect's middle), Bader charge (e), and initial-state shift (eV; La 3d and O 1s) from its own site in the perfect crystal, or for one of the defect's own atoms from its reference", "rows": ["Bi1 0.000 0.000 0.000 +1.81 –", "O2 0.000 -0.002 2.203 -1.33 +0.40", "O3 0.000 2.204 0.499 -1.34 +0.29", "O4 -1.913 -1.100 0.493 -1.34 +0.30", "O5 1.913 -1.100 0.494 -1.34 +0.29", "O6 -0.001 -2.484 -1.700 -1.42 -0.09", "O7 2.171 1.252 -1.697 -1.42 -0.09", "O8 -2.169 1.251 -1.700 -1.42 -0.09", "La9 -1.977 -1.138 2.992 +2.10 +0.04", "La10 1.978 -1.137 2.992 +2.10 +0.04", "La11 0.000 2.278 2.996 +2.10 +0.05", "O12 0.000 0.016 -3.766 -1.37 +0.01", "La13 -1.967 -1.122 -3.120 +2.10 +0.11", "La14 1.967 -1.124 -3.120 +2.10 +0.10", "La15 -0.001 2.286 -3.121 +2.09 +0.10", "La16 1.945 -3.415 -0.147 +2.09 +0.02"]}, "primitive_cell_Å": ["3.9352 0.0000 0.0000", "-1.9676 3.4080 0.0000", "0.0000 0.0000 6.1270"], "supercell_matrix": [[2, 4, 0], [2, -2, 0], [-1, -2, -2]], "nearest_image_Å": 13.6}, "run_times": ["r²SCAN relaxation in VASP, with core levels and a triplet's single point (120 atoms): 2,751 s on 16 vCPUs (Intel Xeon).", "r²SCAN relaxation of the perfect cell in VASP, with core levels (120 atoms): 1,021 s on 16 vCPUs (AMD EPYC).", "r²SCAN single point in VASP, and its Bader charges in critic2, 2 runs (120 atoms): 481 to 2,762 s each on 16 vCPUs (AMD EPYC).", "r²SCAN single points without a core hole and with each, in VASP, from a semilocal warm-up, 2 runs (120 atoms): 2,306 to 2,816 s each on 16 vCPUs (AMD EPYC).", "HSE06 single point without a core hole, in VASP, from a semilocal warm-up, 2 runs (120 atoms): 1,288 to 1,659 s each on 16 vCPUs (AMD EPYC, Intel Xeon).", "HSE06 single point with a core hole, in VASP, from a semilocal warm-up, 3 runs (120 atoms): 1,027 to 1,683 s each on 16 vCPUs (AMD EPYC, Intel Xeon).", "PBEsol single points without a core hole and with each, in VASP, from a semilocal warm-up, 2 runs (120 atoms): 285 to 1,007 s each on 16 vCPUs (AMD EPYC).", "PBEsol single point without a core hole, in VASP, from a semilocal warm-up (120 atoms): 292 s on 16 vCPUs (AMD EPYC)."]}